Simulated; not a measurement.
{"formula": "Li2VO(P2O7)", "space_group": "P2_1/c", "property": "effective masses", "method": {"name": "r²SCAN+U without spin–orbit coupling or phonons, as the bare bands' conductivity masses, averaged over each edge's carriers at 300 K", "program": "The DFT code and BoltzTraP2 26.3.1"}, "notes": ["A carrier's mass is the harmonic mean over directions.", "The distance to the next band is the least at one k-point, among the states within 0.1 eV of the edge.", "The moments are held in their order, which a real crystal may have lost at 300 K. Another order, even of nearly the same energy, can halve or double a heavy mass.", "Values are capped at 50 mₑ. A heavier mass is only rough, and the interpolation's noise can make it far too light.", "These masses can depend strongly on the U, and with the same U two codes differed by a quarter in one of our tests. Real carriers in such a crystal may hop as small polarons, which are left out.", "Coordinates of k are in the reciprocal axes of the conventional cell.", "The remaining notes are on the crystal's structure and ground state.", "r²SCAN+U can choose the wrong magnetic order, or give one to a crystal that really has none.", "A U can give moments to a compound with one d electron that really has none, as it does the metal SrVO₃, and VO₂, whose ions really pair."], "caution": "Some of these results are doubtful; see the notes after them.", "structure": {"cell": {"a": 7.442, "b": 12.5, "c": 6.177, "beta": 97.9}, "sites": [["Li", "4e", 0.0571, 0.1142, 0.4581], ["Li", "4e", 0.4038, 0.2429, 0.2997], ["V", "4e", 0.2745, 0.581, 0.7527], ["P", "4e", 0.1371, 0.1426, 0.9661], ["P", "4e", 0.3299, 0.5247, 0.2624], ["O", "4e", 0.0278, 0.6428, 0.7108], ["O", "4e", 0.1209, 0.0734, 0.1625], ["O", "4e", 0.1993, 0.5366, 0.0479], ["O", "4e", 0.2135, 0.2466, 0.5171], ["O", "4e", 0.278, 0.5992, 0.436], ["O", "4e", 0.3001, 0.0944, 0.8433], ["O", "4e", 0.4006, 0.6814, 0.8382], ["O", "4e", 0.4733, 0.0322, 0.2715]], "relaxed_in": "r²SCAN+U (U = 1 eV on V)", "starting_structure": "a calculated one from the Materials Project"}, "values": {"electron_mass_mₑ": 41, "electron_masses_by_direction_mₑ": {"along c": 14, "along b": "over 50", "normal to the bc plane": "over 50"}, "electron_density_of_states_mass_mₑ": 21, "effective_density_of_conduction_states_at_300_K_per_cm3": 2.4e+21, "conduction_bottom_at": "zone-boundary point k = (0.5, 0, −0.5)", "distance_to_the_next_conduction_band_of_its_spin_eV": 0.0, "hole_mass_mₑ": 19, "hole_masses_by_direction_mₑ": {"along c": 6.7, "normal to the bc plane": "over 50", "along b": "over 50"}, "hole_density_of_states_mass_mₑ": 16, "effective_density_of_valence_states_at_300_K_per_cm3": 1.6e+21, "valence_top_at": "zone-boundary point k = (0.5, 0, 0)", "distance_to_the_next_valence_band_of_its_spin_eV": 0.0}, "ground_state": {"method": "r²SCAN+U", "program": "dft", "energy_above_hull_meV_per_atom": 33, "magnetic_order": "antiferromagnetic"}, "notes_on_the_results": {"notes": ["Electrons, whose edge lies at the zone-boundary point k = (0.5, 0, −0.5): 13.9 mₑ along c, 800 along b and 5900 normal to the bc plane, with a harmonic mean of 41.0. Their density-of-states mass, with all bands and valleys, is 21.2 mₑ. At the edge's own wavevector, the next band of its spin lies 0.01 eV higher. Among the states within 0.1 eV of the edge, that vertical distance falls to zero.", "Holes, whose edge lies at the zone-boundary point k = (0.5, 0, 0): 6.67 mₑ along c, 180 normal to the bc plane and 1800 along b, with a harmonic mean of 19.2. Their density-of-states mass, with all bands and valleys, is 16.3 mₑ. Two bands of one spin meet at the edge, to within 5 meV.", "The gap of these bands, 2.52 eV, is well under HSE06's, 4.23, but HSE06 can overstate the gaps of such compounds, so either may be the nearer."], "on_the_method": {"known_error": "We have no test on magnets or on bands as narrow as its electrons' and holes', whose masses depend strongly on the functional and the U, and whose real carriers often hop as small polarons."}}, "run_times": {"this_property": ["r²SCAN+U single point with band energies, 4 runs (52 atoms, 72 k-points, spin-polarised): from 2.2 min (bands at 38 k-points) to 9.8 min (bands at 320 k-points) on 16 vCPUs (AMD EPYC), summing to 26 min.", "BoltzTraP2, band interpolation and Boltzmann transport (52 atoms, 12 bands, 147 irreducible k-points): 5 s on 4 vCPUs (AMD EPYC).", "Together these used 7.0 vCPU-hours."]}}